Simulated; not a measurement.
{"formula": "CoGe", "space_group": "C2/m", "property": "Bader charges", "method": {"name": "r²SCAN, with Bader's analysis of the density", "program": "our DFT code", "known_error": "In our tests on over 100 crystals, our DFT code's and VASP's mean charges of an element differed by 0.01 e in the median, and by about 0.3 e at most, in perchlorates, where our DFT code's match a calculation with all the electrons."}, "notes": ["Sites are numbered by element in the order of the structure's list, and are given only where an element's atoms differ by 0.05 e or more.", "A Bader charge is not an oxidation state: in a salt it's usually smaller, and in an alloy it also counts how the atoms share the space.", "Our own script averages the atoms' charges, and gives any maximum of the density on a bond between two like atoms of a non-metal or metalloid to those atoms.", "Electrons between the atoms, as in an electride, count as an atom's unless the density has a maximum there.", "The remaining notes are on the crystal's structure and ground state.", "r²SCAN puts the magnetic metals Cr, Fe and Co too low in energy beside many of their compounds, so one that has been made can seem unstable, most of all where that element is among its competing phases."], "caution": "The crystal's structure or ground state is in some doubt; see the notes after the results.", "structure": {"cell": {"a": 11.621, "b": 3.712, "c": 4.874, "beta": 99.38}, "sites": [["Co", "2a", 0, 0, 0], ["Co", "2c", 0, 0, 0.5], ["Co", "4i", 0.1954, 0, 0.3252], ["Ge", "4i", 0.1837, 0, 0.818], ["Ge", "4i", 0.4307, 0, 0.7194]], "relaxed_in": "r²SCAN", "starting_structure": "a calculated one from the Materials Project"}, "values": {"mean_charges_e": {"Co": -0.16, "Ge": 0.16}, "charges_of_unlike_sites_e": {"Ge1": 0.13, "Ge2": 0.19}, "mean_basin_volumes_Å3": {"Co": 11.3, "Ge": 14.6}}, "ground_state": {"method": "r²SCAN", "program": "our DFT code", "energy_above_hull_meV_per_atom": 58, "magnetic_order": "none"}, "notes_on_the_results": {"notes": ["The remaining notes are on the crystal's structure and ground state.", "The crystal lies 58 meV per atom above another structure of this formula, one built by analogy with a form of NiGe, in space group Pnma."]}, "run_times": {"this_property": ["Our DFT code, r²SCAN single point with Bader charges (8 atoms, 972 k-points): 11 s on 16 vCPUs (AMD EPYC)."]}}